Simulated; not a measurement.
{"material": "amorphous Si₀.₉B₀.₁O₁.₉₅ on InAs", "family": "amorphous insulators on silicon, germanium and other cubic channels", "design": {"channel": "InAs", "host": "Si", "guest": "B", "share": 0.1, "nitrogen": 0}, "what": "one cell of amorphous Si₀.₉B₀.₁O₁.₉₅", "formula": "B4O78Si36", "method": "Quenched from the melt with the learned potential PET-MAD, which also gave the vibrations, and relaxed with its cell in r²SCAN (our DFT code). The gap with vibrations is from one snapshot, so its difference from the gap at rest is noisy. A gap is at Γ. It passes over one filled level for every 20 anions, and up to as many empty ones that are spread over fewer than ten atoms. The optical permittivity is from r²SCAN in VASP.", "check_against_measurements": {"summary": "This method failed its check, against internal photoemission from one group on 12 channels and photoemission from seven groups on silicon. Between channels, a change in the insulator's conduction edge over the channel's valence edge was 0.68 eV off (root mean square), where 0.5 was allowed and predicting no change gives 0.70. A change of insulator was 0.69 eV off for electrons, against 0.64, and 0.87 for holes, against 0.92. Without silica, both were about twice as far off as predicting no change. Against internal photoemission, the conduction edges of insulators other than silica lay 0.5 eV too low on silicon, on average, and 0.5 eV too high on germanium. Barriers for holes were 0.7 eV too high on average, and Al₂O₃'s and HfO₂'s on silicon 0.9 to 2.3 eV too high. Nine of the alloy channels weren't compared, SiGe among them. The channel's gap, which the barrier for electrons subtracts, is unchecked, as are the density, the permittivity and the bonds.", "properties": {}}, "caveats": ["By our own rule, a cell is partly crystallised if its cations' strongest Bragg peak is over half a perfect crystal's. Glassy ones have 0.15 to 0.4 of it, and some lie between.", "The hybrid's gaps of these glasses can miss those of real films by about 2 eV either way. Silica's is 9.9 eV against a measured 8.9 (Afanas'ev and Stesmans, 2000)."], "quench_ps": 13.8, "partly_crystallised": false, "density_g_cm3": 2.228, "optical_permittivity_zz": 2.149, "gap_ev": {"r2scan": 5.853, "hse06": 7.002, "dielectric_dependent_pbe0": 10.07, "dielectric_dependent_pbe0_with_vibrations": 9.952}, "cations": {"B": {"anions_around": 3.25, "median_bond_angstrom": 1.379}, "Si": {"anions_around": 4.0, "median_bond_angstrom": 1.621}}, "largest_force_left_ev_angstrom": 0.049, "structure_from_learned_potential": {"lattice_angstrom": [[12.002, 0.0, 0.0], [0.0, 12.002, 0.0], [0.0, 0.0, 12.002]], "sites_fractional": [["Si", 0.3839, 0.0105, 0.2612], ["O", 0.1087, 0.925, 0.6334], ["Si", 0.1983, 0.555, 0.2025], ["O", 0.6501, 0.1508, 0.2404], ["O", 0.9567, 0.4123, 0.3149], ["O", 0.7071, 0.7831, 0.6173], ["O", 0.2155, 0.4407, 0.2751], ["Si", 0.7208, 0.4185, 0.0685], ["O", 0.5939, 0.4633, 0.3811], ["B", 0.6597, 0.7903, 0.2061], ["O", 0.6074, 0.5825, 0.562], ["O", 0.4434, 0.128, 0.222], ["O", 0.6956, 0.9758, 0.7321], ["O", 0.9706, 0.6247, 0.9622], ["Si", 0.4805, 0.9981, 0.9561], ["O", 0.0616, 0.2683, 0.792], ["O", 0.0602, 0.2699, 0.1586], ["O", 0.7606, 0.6427, 0.9326], ["O", 0.0474, 0.8286, 0.8109], ["O", 0.8599, 0.6071, 0.3277], ["O", 0.3216, 0.9665, 0.1483], ["O", 0.2438, 0.4, 0.7787], ["O", 0.2056, 0.5208, 0.59], ["O", 0.6377, 0.4658, 0.9733], ["O", 0.6373, 0.3648, 0.5752], ["Si", 0.0913, 0.5688, 0.9588], ["Si", 0.31, 0.3421, 0.276], ["O", 0.0109, 0.0561, 0.7662], ["Si", 0.5335, 0.7716, 0.021], ["Si", 0.0964, 0.5979, 0.5601], ["Si", 0.0958, 0.7433, 0.3483], ["O", 0.4367, 0.3838, 0.2568], ["Si", 0.6425, 0.0896, 0.7822], ["O", 0.5483, 0.0144, 0.0744], ["O", 0.0584, 0.6483, 0.6807], ["O", 0.1874, 0.2923, 0.9722], ["Si", 0.782, 0.1312, 0.2206], ["Si", 0.5921, 0.7388, 0.564], ["O", 0.3993, 0.738, 0.335], ["O", 0.7269, 0.1448, 0.8738], ["O", 0.1649, 0.6525, 0.8803], ["Si", 0.8556, 0.622, 0.0286], ["Si", 0.0907, 0.1581, 0.7223], ["O", 0.4308, 0.7548, 0.1033], ["Si", 0.6638, 0.4677, 0.493], ["O", 0.1442, 0.5387, 0.0787], ["O", 0.3054, 0.2732, 0.3926], ["O", 0.5433, 0.6628, 0.9423], ["Si", 0.6145, 0.231, 0.5569], ["O", 0.4091, 0.5185, 0.6887], ["B", 0.4911, 0.8149, 0.3508], ["O", 0.8101, 0.043, 0.3195], ["O", 0.5658, 0.7737, 0.2633], ["B", 0.2915, 0.0833, 0.6718], ["Si", 0.4287, 0.6788, 0.2161], ["Si", 0.363, 0.2422, 0.5101], ["Si", 0.9842, 0.2868, 0.2706], ["Si", 0.1263, 0.7234, 0.7723], ["Si", 0.1447, 0.3509, 0.8588], ["O", 0.7054, 0.1756, 0.4744], ["O", 0.78, 0.3082, 0.0186], ["Si", 0.2386, 0.8836, 0.6353], ["Si", 0.7901, 0.0722, 0.4507], ["Si", 0.5242, 0.5833, 0.6857], ["O", 0.9072, 0.1074, 0.5039], ["O", 0.0961, 0.0204, 0.4382], ["O", 0.3185, 0.9748, 0.6954], ["O", 0.9696, 0.7871, 0.3231], ["O", 0.6488, 0.4007, 0.1812], ["O", 0.5243, 0.579, 0.2078], ["O", 0.1194, 0.7018, 0.4761], ["O", 0.2782, 0.2672, 0.1698], ["O", 0.5468, 0.8005, 0.4603], ["O", 0.9991, 0.5277, 0.4971], ["O", 0.4674, 0.9306, 0.3268], ["O", 0.8897, 0.8948, 0.6737], ["O", 0.6517, 0.7883, 0.091], ["O", 0.1141, 0.6366, 0.2688], ["Si", 0.549, 0.4569, 0.2535], ["O", 0.7872, 0.1026, 0.0867], ["O", 0.5924, 0.2115, 0.044], ["Si", 0.555, 0.1296, 0.1475], ["Si", 0.6421, 0.5818, 0.9067], ["O", 0.3396, 0.3457, 0.5913], ["O", 0.2842, 0.042, 0.3457], ["O", 0.6182, 0.1738, 0.6792], ["O", 0.1907, 0.0983, 0.0728], ["O", 0.2223, 0.1363, 0.7452], ["O", 0.352, 0.0408, 0.9698], ["O", 0.7955, 0.4695, 0.473], ["O", 0.6158, 0.5507, 0.7767], ["O", 0.8216, 0.5055, 0.0887], ["O", 0.8618, 0.2366, 0.2438], ["O", 0.238, 0.769, 0.707], ["O", 0.318, 0.6057, 0.188], ["O", 0.0813, 0.1843, 0.59], ["Si", 0.0352, 0.1336, 0.4739], ["Si", 0.7218, 0.1886, 0.0008], ["O", 0.0695, 0.4549, 0.8926], ["O", 0.7462, 0.9649, 0.5171], ["O", 0.5284, 0.0652, 0.8488], ["O", 0.1714, 0.8503, 0.3212], ["Si", 0.8675, 0.7251, 0.2613], ["O", 0.2706, 0.8875, 0.5056], ["Si", 0.206, 0.9507, 0.4043], ["Si", 0.7614, 0.9065, 0.6368], ["Si", 0.9063, 0.504, 0.4009], ["B", 0.2866, 0.0349, 0.0641], ["O", 0.4955, 0.2229, 0.4956], ["O", 0.0437, 0.2226, 0.3734], ["O", 0.3209, 0.1295, 0.5721], ["O", 0.5046, 0.7155, 0.6655], ["Si", 0.1747, 0.232, 0.0927], ["O", 0.8807, 0.7075, 0.1286], ["O", 0.5022, 0.8682, 0.9324], ["Si", 0.294, 0.448, 0.663], ["Si", 0.0099, 0.9268, 0.7246], ["O", 0.756, 0.7995, 0.2673]]}, "structure_after_r2scan": {"lattice_angstrom": [[11.995, 0.317, -0.215], [0.317, 12.174, 0.176], [-0.215, 0.176, 11.764]], "sites_fractional": [["Si", 0.3934, 0.9954, 0.2525], ["O", 0.1059, 0.9194, 0.6312], ["Si", 0.1914, 0.554, 0.2004], ["O", 0.646, 0.1502, 0.2486], ["O", 0.9539, 0.4156, 0.3202], ["O", 0.705, 0.7902, 0.63], ["O", 0.2363, 0.4491, 0.2812], ["Si", 0.7164, 0.4242, 0.0761], ["O", 0.5824, 0.4758, 0.3845], ["B", 0.66, 0.7907, 0.1995], ["O", 0.6132, 0.5856, 0.567], ["O", 0.4407, 0.1178, 0.2235], ["O", 0.6882, 0.9775, 0.7426], ["O", 0.9636, 0.6133, 0.9575], ["Si", 0.4692, 0.0162, 0.9529], ["O", 0.0747, 0.2691, 0.7748], ["O", 0.0521, 0.2791, 0.1614], ["O", 0.7532, 0.6434, 0.9329], ["O", 0.0549, 0.8301, 0.8182], ["O", 0.8568, 0.6184, 0.331], ["O", 0.3224, 0.9656, 0.1376], ["O", 0.2564, 0.3947, 0.7824], ["O", 0.2042, 0.5164, 0.5922], ["O", 0.6226, 0.4872, 0.993], ["O", 0.6434, 0.3693, 0.5766], ["Si", 0.0869, 0.5585, 0.9541], ["Si", 0.3174, 0.3374, 0.2787], ["O", 0.0274, 0.057, 0.7686], ["Si", 0.521, 0.7851, 0.0131], ["Si", 0.094, 0.5982, 0.5636], ["Si", 0.0941, 0.738, 0.3425], ["O", 0.447, 0.3631, 0.2604], ["Si", 0.6351, 0.0936, 0.7856], ["O", 0.5491, 0.0258, 0.0678], ["O", 0.0605, 0.6534, 0.6832], ["O", 0.1799, 0.2924, 0.9716], ["Si", 0.7794, 0.1408, 0.2287], ["Si", 0.5962, 0.7401, 0.5699], ["O", 0.4102, 0.7311, 0.3258], ["O", 0.7151, 0.1464, 0.8811], ["O", 0.1636, 0.6454, 0.8897], ["Si", 0.853, 0.6153, 0.0283], ["Si", 0.1068, 0.1527, 0.7199], ["O", 0.4266, 0.7562, 0.0983], ["Si", 0.6636, 0.4737, 0.4941], ["O", 0.136, 0.5187, 0.0795], ["O", 0.3072, 0.2638, 0.3947], ["O", 0.5377, 0.6855, 0.9265], ["Si", 0.6246, 0.239, 0.5563], ["O", 0.4117, 0.517, 0.6802], ["B", 0.5087, 0.7953, 0.3372], ["O", 0.8217, 0.053, 0.3285], ["O", 0.5896, 0.7388, 0.2665], ["B", 0.3059, 0.0747, 0.6738], ["Si", 0.4119, 0.6722, 0.2043], ["Si", 0.3748, 0.2381, 0.5146], ["Si", 0.9741, 0.2916, 0.2728], ["Si", 0.129, 0.7221, 0.7784], ["Si", 0.1492, 0.35, 0.8493], ["O", 0.724, 0.186, 0.4826], ["O", 0.7636, 0.3162, 0.0124], ["Si", 0.2376, 0.8748, 0.6384], ["Si", 0.8001, 0.0739, 0.462], ["Si", 0.522, 0.5836, 0.6832], ["O", 0.9224, 0.0869, 0.5184], ["O", 0.1056, 0.0117, 0.4218], ["O", 0.3192, 0.9629, 0.6925], ["O", 0.9692, 0.7916, 0.3149], ["O", 0.6543, 0.4025, 0.1941], ["O", 0.4938, 0.5618, 0.1931], ["O", 0.1172, 0.6975, 0.4746], ["O", 0.2728, 0.2732, 0.1712], ["O", 0.5546, 0.795, 0.4555], ["O", 0.9949, 0.5314, 0.504], ["O", 0.4913, 0.9095, 0.2949], ["O", 0.8878, 0.9043, 0.6886], ["O", 0.6383, 0.805, 0.084], ["O", 0.1013, 0.6278, 0.2682], ["Si", 0.5434, 0.4509, 0.2549], ["O", 0.7834, 0.1131, 0.094], ["O", 0.5822, 0.2218, 0.0506], ["Si", 0.5509, 0.1319, 0.1506], ["Si", 0.6331, 0.5923, 0.9098], ["O", 0.3462, 0.3409, 0.5932], ["O", 0.3019, 0.0119, 0.348], ["O", 0.6208, 0.1794, 0.6794], ["O", 0.1825, 0.1062, 0.0839], ["O", 0.2396, 0.1306, 0.7476], ["O", 0.3439, 0.0707, 0.9709], ["O", 0.7931, 0.4739, 0.4696], ["O", 0.6109, 0.5474, 0.7828], ["O", 0.8224, 0.5005, 0.0921], ["O", 0.8501, 0.2497, 0.2446], ["O", 0.2411, 0.7631, 0.7175], ["O", 0.2896, 0.6307, 0.174], ["O", 0.1018, 0.1663, 0.5825], ["Si", 0.0422, 0.1182, 0.471], ["Si", 0.7103, 0.1978, 0.0051], ["O", 0.0706, 0.4563, 0.8731], ["O", 0.7434, 0.9731, 0.5251], ["O", 0.5155, 0.0778, 0.8411], ["O", 0.1752, 0.8354, 0.3127], ["Si", 0.8659, 0.7324, 0.2564], ["O", 0.2689, 0.8656, 0.5081], ["Si", 0.2128, 0.9312, 0.3967], ["Si", 0.7576, 0.9109, 0.6483], ["Si", 0.9035, 0.5096, 0.4029], ["B", 0.2806, 0.0474, 0.0632], ["O", 0.5065, 0.2307, 0.4893], ["O", 0.0321, 0.2145, 0.3741], ["O", 0.3498, 0.1241, 0.5811], ["O", 0.5025, 0.7158, 0.6636], ["Si", 0.1661, 0.2389, 0.097], ["O", 0.8777, 0.7014, 0.1249], ["O", 0.4764, 0.887, 0.9306], ["Si", 0.3009, 0.443, 0.6632], ["Si", 0.0139, 0.9304, 0.7288], ["O", 0.7596, 0.8185, 0.2504]]}, "run_times": ["r²SCAN and HSE06 on the channel's crystal in our DFT code (8 atoms): 52 s on 16 vCPUs (AMD EPYC).", "melt, quench and vibrations of the glass with PET-MAD, 6 runs (118 atoms): 2,269 to 2,342 s each on 4 vCPUs (AMD EPYC).", "r²SCAN relaxation of the glass in our DFT code, 6 runs (118 atoms): 123 to 298 s each on 16 vCPUs (AMD EPYC).", "levels of the glass in our DFT code, once with HSE06 and twice with dielectric-dependent PBE0, 6 runs (118 atoms): 240 to 403 s each on 16 vCPUs (AMD EPYC, Intel Xeon).", "melt and quench of the insulator on the channel with PET-MAD, 10 runs (274 atoms): 779 to 1,994 s each on 16 vCPUs (AMD EPYC, Intel Xeon).", "r²SCAN relaxation of the stack in our DFT code, 10 runs (274 atoms): 338 to 673 s each on 16 vCPUs (AMD EPYC, Intel Xeon)."]}